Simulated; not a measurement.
{"formula": "Pb5Zr4TiO15", "space_group": "P1", "property": "electric field gradients and quadrupole couplings", "method": {"name": "r²SCAN", "program": "dft", "known_error": "In our tests on 74 crystals, 83 quadrupole couplings of various elements lay typically 10% from the measured ones, and within 25% four times in five, though small ones can be far off."}, "notes": ["The gradients are for atoms at rest. Vzz is the tensor's principal value of largest size. A coupling is the size of eQVzz/h, for the isotope's tabulated quadrupole moment Q (Stone, IAEA, INDC(NDS)-0833, 2021). A site's number counts its element's sites in the structure's order.", "Spin–orbit coupling is left out, which can move the gradients at and beside Pb. In our tests it moved some heavy elements' by next to nothing, and Bi's in Bi₂Se₃ by over half.", "The remaining notes are on the crystal's structure and ground state.", "In a wide-gap oxide of Ti, V, Nb, Ta, Mo or W, the gap in r²SCAN is typically 0 to 15% below the measured edge of absorption, by our tests."], "caution": "Some of these results are doubtful; see the notes after them.", "values": {"sites": {"Pb1": {"Vzz_1e21_V_per_m2": -18.0, "asymmetry": 0.66}, "Pb2": {"Vzz_1e21_V_per_m2": -24.1, "asymmetry": 0.22}, "Pb3": {"Vzz_1e21_V_per_m2": -17.9, "asymmetry": 0.13}, "Pb4": {"Vzz_1e21_V_per_m2": -20.8, "asymmetry": 0.22}, "Pb5": {"Vzz_1e21_V_per_m2": -19.1, "asymmetry": 0.43}, "Pb6": {"Vzz_1e21_V_per_m2": -21.4, "asymmetry": 0.15}, "Pb7": {"Vzz_1e21_V_per_m2": -18.8, "asymmetry": 0.16}, "Pb8": {"Vzz_1e21_V_per_m2": -22.1, "asymmetry": 0.14}, "Pb9": {"Vzz_1e21_V_per_m2": -20.3, "asymmetry": 0.09}, "Pb10": {"Vzz_1e21_V_per_m2": -18.9, "asymmetry": 0.1}, "Zr1": {"Vzz_1e21_V_per_m2": -2.97, "asymmetry": 0.79, "isotope": "91Zr", "quadrupole_coupling_size_MHz": 12.6, "highest_NQR_line_MHz": 3.46}, "Zr2": {"Vzz_1e21_V_per_m2": 3.62, "asymmetry": 0.92, "isotope": "91Zr", "quadrupole_coupling_size_MHz": 15.4, "highest_NQR_line_MHz": 4.13}, "Zr3": {"Vzz_1e21_V_per_m2": 3.58, "asymmetry": 0.46, "isotope": "91Zr", "quadrupole_coupling_size_MHz": 15.2, "highest_NQR_line_MHz": 4.4}, "Zr4": {"Vzz_1e21_V_per_m2": 4.12, "asymmetry": 0.48, "isotope": "91Zr", "quadrupole_coupling_size_MHz": 17.5, "highest_NQR_line_MHz": 5.06}, "Zr5": {"Vzz_1e21_V_per_m2": 3.8, "asymmetry": 0.41, "isotope": "91Zr", "quadrupole_coupling_size_MHz": 16.2, "highest_NQR_line_MHz": 4.71}, "Zr6": {"Vzz_1e21_V_per_m2": 4.34, "asymmetry": 0.48, "isotope": "91Zr", "quadrupole_coupling_size_MHz": 18.5, "highest_NQR_line_MHz": 5.31}, "Zr7": {"Vzz_1e21_V_per_m2": 3.92, "asymmetry": 0.34, "isotope": "91Zr", "quadrupole_coupling_size_MHz": 16.7, "highest_NQR_line_MHz": 4.9}, "Zr8": {"Vzz_1e21_V_per_m2": 3.68, "asymmetry": 0.51, "isotope": "91Zr", "quadrupole_coupling_size_MHz": 15.7, "highest_NQR_line_MHz": 4.49}, "Ti1": {"Vzz_1e21_V_per_m2": 1.75, "asymmetry": 0.56, "Vzz_axis": "at 51° to its shortest bond (to O)", "isotope": "49Ti", "quadrupole_coupling_size_MHz": 10.5, "highest_NQR_line_MHz": 2.17}, "Ti2": {"Vzz_1e21_V_per_m2": 1.88, "asymmetry": 0.19, "Vzz_axis": "at 49° to its shortest bond (to O)", "isotope": "49Ti", "quadrupole_coupling_size_MHz": 11.2, "highest_NQR_line_MHz": 2.4}, "O1": {"Vzz_1e21_V_per_m2": -1.72, "asymmetry": 0.39, "isotope": "17O", "quadrupole_coupling_size_MHz": 1.07, "highest_NQR_line_MHz": 0.311}, "O2": {"Vzz_1e21_V_per_m2": 2.38, "asymmetry": 0.42, "isotope": "17O", "quadrupole_coupling_size_MHz": 1.47, "highest_NQR_line_MHz": 0.428}, "O3": {"Vzz_1e21_V_per_m2": 1.78, "asymmetry": 0.73, "isotope": "17O", "quadrupole_coupling_size_MHz": 1.1, "highest_NQR_line_MHz": 0.304}, "O4": {"Vzz_1e21_V_per_m2": 1.8, "asymmetry": 0.74, "isotope": "17O", "quadrupole_coupling_size_MHz": 1.12, "highest_NQR_line_MHz": 0.308}, "O5": {"Vzz_1e21_V_per_m2": 1.36, "asymmetry": 0.64, "isotope": "17O", "quadrupole_coupling_size_MHz": 0.843, "highest_NQR_line_MHz": 0.237}, "O6": {"Vzz_1e21_V_per_m2": 1.94, "asymmetry": 0.64, "isotope": "17O", "quadrupole_coupling_size_MHz": 1.2, "highest_NQR_line_MHz": 0.337}, "O7": {"Vzz_1e21_V_per_m2": 2.12, "asymmetry": 0.58, "isotope": "17O", "quadrupole_coupling_size_MHz": 1.31, "highest_NQR_line_MHz": 0.373}, "O8": {"Vzz_1e21_V_per_m2": -1.14, "asymmetry": 0.93, "isotope": "17O", "quadrupole_coupling_size_MHz": 0.709, "highest_NQR_line_MHz": 0.19}, "O9": {"Vzz_1e21_V_per_m2": -1.49, "asymmetry": 0.55, "isotope": "17O", "quadrupole_coupling_size_MHz": 0.92, "highest_NQR_line_MHz": 0.262}, "O10": {"Vzz_1e21_V_per_m2": 1.66, "asymmetry": 0.52, "isotope": "17O", "quadrupole_coupling_size_MHz": 1.03, "highest_NQR_line_MHz": 0.294}, "O11": {"Vzz_1e21_V_per_m2": 1.88, "asymmetry": 0.49, "isotope": "17O", "quadrupole_coupling_size_MHz": 1.16, "highest_NQR_line_MHz": 0.334}, "O12": {"Vzz_1e21_V_per_m2": 2.22, "asymmetry": 0.26, "isotope": "17O", "quadrupole_coupling_size_MHz": 1.38, "highest_NQR_line_MHz": 0.408}, "O13": {"Vzz_1e21_V_per_m2": -1.43, "asymmetry": 0.53, "isotope": "17O", "quadrupole_coupling_size_MHz": 0.887, "highest_NQR_line_MHz": 0.254}, "O14": {"Vzz_1e21_V_per_m2": 2.1, "asymmetry": 0.53, "isotope": "17O", "quadrupole_coupling_size_MHz": 1.3, "highest_NQR_line_MHz": 0.372}, "O15": {"Vzz_1e21_V_per_m2": 2.01, "asymmetry": 0.57, "isotope": "17O", "quadrupole_coupling_size_MHz": 1.25, "highest_NQR_line_MHz": 0.354}, "O16": {"Vzz_1e21_V_per_m2": -1.49, "asymmetry": 0.9, "isotope": "17O", "quadrupole_coupling_size_MHz": 0.924, "highest_NQR_line_MHz": 0.248}, "O17": {"Vzz_1e21_V_per_m2": 0.64, "asymmetry": 0.93, "isotope": "17O", "quadrupole_coupling_size_MHz": 0.397, "highest_NQR_line_MHz": 0.106}, "O18": {"Vzz_1e21_V_per_m2": 2.09, "asymmetry": 0.41, "isotope": "17O", "quadrupole_coupling_size_MHz": 1.3, "highest_NQR_line_MHz": 0.377}, "O19": {"Vzz_1e21_V_per_m2": 2.15, "asymmetry": 0.49, "isotope": "17O", "quadrupole_coupling_size_MHz": 1.33, "highest_NQR_line_MHz": 0.382}, "O20": {"Vzz_1e21_V_per_m2": 1.49, "asymmetry": 0.56, "isotope": "17O", "quadrupole_coupling_size_MHz": 0.922, "highest_NQR_line_MHz": 0.262}, "O21": {"Vzz_1e21_V_per_m2": -1.44, "asymmetry": 0.78, "isotope": "17O", "quadrupole_coupling_size_MHz": 0.893, "highest_NQR_line_MHz": 0.245}, "O22": {"Vzz_1e21_V_per_m2": 1.79, "asymmetry": 0.69, "isotope": "17O", "quadrupole_coupling_size_MHz": 1.11, "highest_NQR_line_MHz": 0.309}, "O23": {"Vzz_1e21_V_per_m2": 1.96, "asymmetry": 0.57, "isotope": "17O", "quadrupole_coupling_size_MHz": 1.21, "highest_NQR_line_MHz": 0.344}, "O24": {"Vzz_1e21_V_per_m2": 1.36, "asymmetry": 0.89, "isotope": "17O", "quadrupole_coupling_size_MHz": 0.841, "highest_NQR_line_MHz": 0.226}, "O25": {"Vzz_1e21_V_per_m2": 1.85, "asymmetry": 0.71, "isotope": "17O", "quadrupole_coupling_size_MHz": 1.15, "highest_NQR_line_MHz": 0.319}, "O26": {"Vzz_1e21_V_per_m2": 1.96, "asymmetry": 0.38, "isotope": "17O", "quadrupole_coupling_size_MHz": 1.21, "highest_NQR_line_MHz": 0.354}, "O27": {"Vzz_1e21_V_per_m2": 1.59, "asymmetry": 0.9, "isotope": "17O", "quadrupole_coupling_size_MHz": 0.987, "highest_NQR_line_MHz": 0.265}, "O28": {"Vzz_1e21_V_per_m2": 1.49, "asymmetry": 0.61, "isotope": "17O", "quadrupole_coupling_size_MHz": 0.922, "highest_NQR_line_MHz": 0.26}, "O29": {"Vzz_1e21_V_per_m2": -0.81, "asymmetry": 0.81, "isotope": "17O", "quadrupole_coupling_size_MHz": 0.501, "highest_NQR_line_MHz": 0.137}, "O30": {"Vzz_1e21_V_per_m2": 2.09, "asymmetry": 0.47, "isotope": "17O", "quadrupole_coupling_size_MHz": 1.3, "highest_NQR_line_MHz": 0.373}}}, "structure": {"cell": {"a": 5.825, "b": 5.89, "c": 24.029, "alpha": 83.4, "beta": 90.34, "gamma": 59.96}, "sites": [["Pb", "1a", 0, 0, 0], ["Pb", "1a", 0.0568, 0.8181, 0.2904], ["Pb", "1a", 0.1704, 0.603, 0.5921], ["Pb", "1a", 0.2829, 0.4014, 0.898], ["Pb", "1a", 0.3825, 0.2033, 0.1925], ["Pb", "1a", 0.4654, 0.0055, 0.4911], ["Pb", "1a", 0.5763, 0.8034, 0.795], ["Pb", "1a", 0.6695, 0.6128, 0.0954], ["Pb", "1a", 0.7619, 0.404, 0.3856], ["Pb", "1a", 0.8738, 0.2029, 0.6939], ["Zr", "1a", 0.0475, 0.8492, 0.1472], ["Zr", "1a", 0.146, 0.6434, 0.4446], ["Zr", "1a", 0.252, 0.4439, 0.7493], ["Zr", "1a", 0.4387, 0.0493, 0.3431], ["Zr", "1a", 0.5507, 0.8425, 0.6476], ["Zr", "1a", 0.6589, 0.6446, 0.9517], ["Zr", "1a", 0.8461, 0.2439, 0.5459], ["Zr", "1a", 0.9531, 0.0431, 0.8506], ["Ti", "1a", 0.3514, 0.2534, 0.0488], ["Ti", "1a", 0.7457, 0.4535, 0.2441], ["O", "1a", 0.0075, 0.3999, 0.0098], ["O", "1a", 0.0494, 0.4025, 0.5046], ["O", "1a", 0.0565, 0.9001, 0.5018], ["O", "1a", 0.0794, 0.7062, 0.805], ["O", "1a", 0.1003, 0.2053, 0.2906], ["O", "1a", 0.1144, 0.1938, 0.7932], ["O", "1a", 0.1838, 0.0029, 0.6066], ["O", "1a", 0.2332, 0.0059, 0.1021], ["O", "1a", 0.236, 0.4917, 0.1025], ["O", "1a", 0.2819, 0.2985, 0.4009], ["O", "1a", 0.3147, 0.7889, 0.3877], ["O", "1a", 0.3374, 0.7839, 0.8954], ["O", "1a", 0.4074, 0.5973, 0.2025], ["O", "1a", 0.4556, 0.6014, 0.708], ["O", "1a", 0.4641, 0.0968, 0.7056], ["O", "1a", 0.4781, 0.9216, 0.0047], ["O", "1a", 0.5013, 0.4023, 0.0004], ["O", "1a", 0.5312, 0.3875, 0.4886], ["O", "1a", 0.5855, 0.2047, 0.8101], ["O", "1a", 0.6295, 0.2122, 0.2991], ["O", "1a", 0.6346, 0.6964, 0.2961], ["O", "1a", 0.6763, 0.5018, 0.603], ["O", "1a", 0.712, 0.9907, 0.5895], ["O", "1a", 0.707, 1.0014, 0.0952], ["O", "1a", 0.7881, 0.8005, 0.3994], ["O", "1a", 0.8536, 0.7967, 0.9083], ["O", "1a", 0.8512, 0.2954, 0.9095], ["O", "1a", 0.8807, 0.1157, 0.2015], ["O", "1a", 0.9049, 0.5947, 0.1955], ["O", "1a", 0.9396, 0.5856, 0.6906]], "relaxed_in": "r²SCAN", "starting_structure": "a calculated one from the Materials Project"}, "ground_state": {"method": "r²SCAN", "program": "dft", "energy_above_hull_meV_per_atom": 35, "magnetic_order": "none"}, "notes_on_the_results": {"notes": ["We haven't compared a gradient at Pb1, Pb2, Pb3, Pb4, Pb5, Pb6, Pb7, Pb8, Pb9 and Pb10 with measurement, so the known error doesn't cover it.", "Where the asymmetry is near 1, Vzz's sign and axis say little."]}, "run_times": {"this_property": ["r²SCAN single point with electric field gradients (50 atoms, 70 k-points): 1.8 min on 16 vCPUs (AMD EPYC)."]}}